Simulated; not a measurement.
{"formula": "Pb2Bi2Se2S3", "space_group": "P-3m1", "property": "orbital make-up of the electronic states", "method": {"name": "r²SCAN+rVV10, with Löwdin's projections of the states", "program": "our DFT code", "known_error": "In our tests on 61 crystals, our DFT code and VASP agreed within 0.05 eV on a centre and 1 point on a share nine times in ten, but another choice of orbitals often changes a share by 10 to 60% of itself, and typically moves a centre by 0.1 eV, or by 0.3 for an early metal's d and 0.7 for a metal's p."}, "notes": ["Our DFT code projects the states on free atoms' orbitals, made orthogonal by Löwdin's method, and our own script averages over energy, so counts and shares are approximate.", "A shell's centre is the mean energy of the middle 80% of its filled states, over all its element's atoms, and its marks are the means around their 10% and 90% points. Its count includes its share of the bonds, so a formally empty shell has one too.", "Energies are from the valence-band top, and states are counted down to −17 eV. A shell may have gaps between its marks, so its centre is a mean and needn't be a level. Weight in a distant band can pull a mark far out, and the centre too.", "The shares of the highest filled and the lowest empty state are means over any states that are degenerate with them. Those within 0.3 eV can differ, since a flatter band nearby can outweigh that state.", "The rest of the states lies in shells that aren't named, such as most elements' outer s, or in no orbital, as between the atoms.", "These states are calculated without spin–orbit coupling, which would split Bi 6p, Pb 6p and Se 4p, and could mix or swap the make-up of the band edges.", "The remaining notes are on the crystal's structure and ground state.", "The ground state's two gaps alone don't show whether spin–orbit coupling has inverted the bands.", "Without spin–orbit coupling, the gap in r²SCAN+rVV10 of a compound of Pb, Bi or Po can be far wider than the real one, as it is in PbTe and Bi₂Te₃.", "With spin–orbit coupling a gap in r²SCAN+rVV10 is usually too narrow, unless the bands are inverted, so it needn't be nearer the real one than the gap without."], "structure": {"cell": {"a": 4.138, "c": 16.522}, "sites": [["Pb", "2d", "1/3", "2/3", 0.1061], ["Bi", "2c", 0, 0, 0.3208], ["Se", "2d", "1/3", "2/3", 0.4144], ["S", "1a", 0, 0, 0], ["S", "2d", "1/3", "2/3", 0.789]], "relaxed_in": "r²SCAN+rVV10", "starting_structure": "a guess, made by putting other elements into another crystal's structure, and relaxing or resizing it with learned potentials"}, "values": {"filled_shells": {"Pb 6s": {"electrons_per_atom": 1.9, "centre_eV": -7.25, "lower_mark_eV": -9.8, "upper_mark_eV": -1.4}, "Pb 6p": {"electrons_per_atom": 1.5, "centre_eV": null, "lower_mark_eV": null, "upper_mark_eV": -1.6}, "Bi 6s": {"electrons_per_atom": 2.0, "centre_eV": -10.45, "lower_mark_eV": -13.8, "upper_mark_eV": -3.9}, "Bi 6p": {"electrons_per_atom": 2.3, "centre_eV": null, "lower_mark_eV": null, "upper_mark_eV": -1.9}, "Se 4p": {"electrons_per_atom": 4.4, "centre_eV": -2.44, "lower_mark_eV": -5.1, "upper_mark_eV": -0.8}, "S 3p": {"electrons_per_atom": 4.7, "centre_eV": -2.67, "lower_mark_eV": -5.6, "upper_mark_eV": -0.9}}, "shares_within_0.3_eV_of_the_valence_band_top_percent": {"Se 4p": 53, "S 3p": 22, "Bi 6s": 9, "Pb 6s": 6, "Bi 6p": 4, "Pb 6p": 2, "the rest": 3}, "shares_within_0.3_eV_of_the_conduction_band_bottom_percent": {"Bi 6p": 40, "Pb 6p": 27, "Se 4p": 6, "S 3p": 4, "Bi 6s": 1, "the rest": 22}, "shares_of_the_highest_filled_state_percent": {"Se 4p": 57, "S 3p": 22, "Bi 6s": 10, "Pb 6s": 7, "the rest": 3}, "shares_of_the_lowest_empty_state_percent": {"Bi 6p": 42, "Pb 6p": 31, "S 3p": 2, "the rest": 25}}, "ground_state": {"method": "r²SCAN+rVV10", "program": "our DFT code", "energy_above_hull_meV_per_atom": 4, "magnetic_order": "none"}, "notes_on_the_results": {"notes": ["Part of Pb 6p lies far down, among the s bands, which pull its lower mark down to −12.9 eV, and can pull its centre too, which comes out at −4.56 eV, so neither is given as a value.", "Part of Bi 6p lies far down, among the s bands, which pull its lower mark down to −11.3 eV, and can pull its centre too, which comes out at −4.15 eV, so neither is given as a value."]}, "run_times": {"this_property": ["Our DFT code, r²SCAN+rVV10 single point with density of states (9 atoms, 192 k-points, 1,024-point k-mesh for the density of states): 15 s on 16 vCPUs (Intel Xeon)."]}}